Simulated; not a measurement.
{"material": "amorphous Ta₈₀Si₁₂Zn₈ oxide", "family": "optical oxide films and glasses", "design": {"base": "Ta", "second": "Si", "second_percent": 12, "third": "Zn", "third_percent": 8, "fourth": null, "fourth_percent": 0}, "nominal_atomic_percent": {"O": 69.88, "Si": 3.61, "Ta": 24.1, "Zn": 2.41}, "method": "The learned potential PET-MAD-S 1.6 cooled 6 melts of about 100 atoms (starting temperature 4100 to 4500 K) at 90 to 98 K/ps, with its pressure corrected to DFT's, to 45% of their starting temperature, and then to 300 K in a few ps. r²SCAN+rVV10 then relaxed each glass's atoms and volume at 0 K. Springs kept the hot anions from pairing. So fast a quench leaves more disorder than a real glass has, and the composition may really crystallise or unmix. VASP then calculated the cells in r²SCAN+rVV10 at one k-point, without spin. A cell counts as relaxed if no force is over 0.15 eV/Å. A learned potential proposes how the ions follow a strain or a field, and directions in which it slides are pinned. That can leave one cell's modulus a fifth too high. The moduli are Voigt's averages, an upper bound. Neighbours are counted within 1.32 times the cation's usual distance to its three nearest anions, and their means are over the cations. The mean bond length averages each kind of bond's median. The formation energy is from the elements' crystals and molecules, whose runs had their own cutoff and k-meshes, with no correction. The electrons' responses are plain r²SCAN's. The spectrum is of independent electrons on a finer mesh, with the empty bands raised by HSE06's shift. Tauc's line is fitted where α is 30,000 to 200,000 per cm, and no gap is given where it ends well below the cells' lowest transitions. The index is at 633 nm, from ε∞ in a finite field, with that spectrum's dispersion.", "check_against_measurements": {"summary": "Against measurements on dense films and bulk glasses of oxides and oxynitrides, this method's mean error, and its root-mean-square error in a change, were: density 1% low and 5% (45 cases); Young's modulus 18% low and 21% (29 cases); index 1% high and 3% (34 cases); dielectric constant κ 3% low and 37% (76 cases); Tauc gap 13% low and 23% (31 cases, and 1 with no value). Over amorphous materials of all sorts, they were 1% high and 2% for 50 bond lengths, and 1% high and 13% for 53 coordination numbers. No formation energy or thermal conductivity was compared.", "properties": {"density": {"bar": "met", "least_change_taken_as_resolved": "12%"}, "Young's modulus": {"bar": "missed, with an error in a change of 21% (23% among films), against a bar of 11% and 64% for predicting no change", "least_change_taken_as_resolved": "26%"}, "refractive index": {"bar": "missed, with an error in a change of 4.1% among films, against a bar of 3.5% and 19% for predicting no change", "least_change_taken_as_resolved": "7%"}, "dielectric constant κ": {"bar": "missed, with an error in a change of 37% (45% among films), against a bar of 15% and 90% for predicting no change", "least_change_taken_as_resolved": "57%"}, "Tauc gap": {"bar": "missed, with an error in a change of 23%, against a bar of 9% and 39% for predicting no change", "least_change_taken_as_resolved": "26%"}, "mean bond length": {"bar": "missed, with an error in a change of 2.7% among films, against a bar of 2% and 22% for predicting no change", "least_change_taken_as_resolved": "4%"}, "mean coordination number": {"bar": "missed, with an error in a change of 13% (15% among films), against a bar of 10% and 69% for predicting no change", "least_change_taken_as_resolved": "17%"}}}, "density_g_per_cm3": {"mean": 6.875, "standard_error": 0.08, "cells": 6}, "youngs_modulus_gpa": {"mean": 94.958, "standard_error": 6.469, "cells": 5}, "refractive_index": {"mean": 2.046, "standard_error": 0.016, "cells": 4}, "static_dielectric_constant": {"mean": 17.185, "standard_error": 0.962, "cells": 4}, "tauc_gap_ev": {"mean": 4.679, "standard_error": 0.031, "cells": 4}, "mean_coordination": {"mean": 5.328, "standard_error": 0.048, "cells": 6}, "mean_bond_length_angstrom": {"mean": 1.926, "standard_error": 0.003, "cells": 6}, "formation_energy_ev_per_atom": {"mean": -2.95, "standard_error": 0.003, "cells": 6}, "reuss_lower_bound_on_youngs_modulus_gpa": 85.846, "neighbours": {"O": {"Si": {"number": 0.213, "median_distance_angstrom": 1.63}, "Ta": {"number": 1.945, "median_distance_angstrom": 1.953}, "Zn": {"number": 0.136, "median_distance_angstrom": 2.007}}, "Si": {"O": {"number": 4.045, "median_distance_angstrom": 1.63}}, "Ta": {"O": {"number": 5.646, "median_distance_angstrom": 1.953}}, "Zn": {"O": {"number": 4.071, "median_distance_angstrom": 2.007}}}, "spectrum": {"note": "Near and below the gap it includes the defect states that so fast a quench leaves.", "photon_energy_ev": [3.7, 4.2, 4.7, 5.2, 5.7, 6.2, 6.7, 7.2, 7.7], "epsilon_2": [0.0, 0.0, 0.05, 0.707, 2.509, 4.329, 5.202, 5.158, 4.72]}, "notes_on_the_results": {"remarks": ["Cell 6 gave no elastic constants. They came out unstable, which this method's noise can cause.", "HSE06's highest filled and lowest empty levels at Γ, which may be a defect's, lie 4.90, 4.51, 4.61, 4.37 eV apart in the cells. It puts the six levels on each side of the gap 1.08 eV further apart, on average, than r²SCAN does.", "Tauc's line is fitted to the cells' mean r²SCAN spectrum of independent electrons, raised by that much, where α is 30,000 to 200,000 cm⁻¹. α first reaches 10,000 cm⁻¹ at 4.80 eV and 100,000 cm⁻¹ at 5.30 eV.", "The cells' own indices are 2.013, 2.090, 2.031, 2.047, and those cells' mean density is 6.922 g/cm³."]}, "run_times": ["melt and quench on the learned potential PET-MAD-S 1.6 (with VASP's single points, to correct its pressure), 6 runs (99 to 100 atoms): 6,594 to 7,176 s each on 4 vCPUs (AMD EPYC).", "r²SCAN+rVV10 relaxation in VASP, 6 runs (99 to 100 atoms): 624 to 4,375 s each on 16 vCPUs (AMD EPYC, Intel Xeon).", "r²SCAN response to a field in VASP, 4 runs (99 to 100 atoms): 1,636 to 3,107 s each on 16 vCPUs (AMD EPYC, Intel Xeon).", "r²SCAN+rVV10 force constants in VASP, 4 runs (99 to 100 atoms): 1,343 to 1,596 s each on 16 vCPUs (AMD EPYC, Intel Xeon).", "r²SCAN+rVV10 elastic constants in VASP, 5 runs (99 to 100 atoms): 1,626 to 2,378 s each on 16 vCPUs (AMD EPYC).", "HSE06 levels in VASP, 4 runs (99 to 100 atoms): 272 to 314 s each on 16 vCPUs (AMD EPYC, Intel Xeon).", "r²SCAN optical spectrum in VASP, 4 runs (99 to 100 atoms): 606 to 875 s each on 16 vCPUs (AMD EPYC, Intel Xeon).", "r²SCAN+rVV10 elastic constants in VASP, with no result: 2,348 s on 16 vCPUs (AMD EPYC)."]}